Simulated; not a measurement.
{"step": "CH3CH* → CH2CH* + H*", "face": "IrSi(011)", "about": "Part of a network of reactions for the thermal atomic layer deposition of IrSi on itself. The slab was cut from the crystal at rev-vdW-DF2's lattice (a = 5.556, b = 3.295, c = 6.265 Å), and is 7.4 Å thick, with its lowest 50% of atoms held and Si outermost. In rev-vdW-DF2 it had the lowest surface energy, by only 1 to 3%, of 38 endings of 9 low-index faces that aren't polar, each in its smallest cell, at chemical potentials midway between those of the film's equilibria with its two neighbouring solids. In rev-vdW-DF2's tests of this slab with Cl, CO and an adatom, a finer k-mesh than the energies' moved an energy of adsorption by up to 0.03 eV (1.6%), and more held layers by 0.07 eV (4.1%), where the percentages are of those energies' mean size.", "method": "Plane-wave PAW DFT in our DFT code. rev-vdW-DF2 made the structures and vibrations, from starts that learned potentials proposed, and r²SCAN+rVV10, optB88-vdW and RPBE are single points on those structures. optB88-vdW is close kin to rev-vdW-DF2, so their agreement shows little, and RPBE has no dispersion, so it binds large fragments too weakly. A star marks what is adsorbed. Each fragment is alone in its cell on a clean face, where a film that grows is crowded and rough. Energies are electronic, with no zero-point energy unless they say so. The slab is Ir48Si48, with its lowest 48 atoms held, in a cell of 1.57 nm² by 25 Å, with a dipole correction. Its k-mesh is 2×2 shifted for structures and 2×2 shifted for energies, which are extrapolated from a Gaussian smearing of 0.2 eV. Each energy had a search for lower electronic states. rev-vdW-DF2's also tested for a magnet, and the other methods have spin only where it found one. Wavenumbers are with the slab held still, so by the reduced mass the stretch of a bond to one of its atoms is too low, by up to about half where that atom is much the lighter. Reactants and products are each at their lowest found, and apart, from runs that aren't among those timed here. Atoms count as bonded within 1.22 times the sum of their covalent radii plus 0.1 Å, and hollows of different stacking aren't told apart.", "search": "The learned potential PET-MAD began 18 scans and 40 guesses with the bonds half made, and refined the lowest, which it also tried at 24 other places. Another learned potential climbed from 32 copies of the lowest tops. DFT tried 3 of the lowest paths, and a lower one may exist. Moves between sites and conformers are taken to be faster than the step. One calculator jumped between all these structures, which is the likely cause of any warning on its trajectory's energy.", "known_errors": ["Against 15 barriers of small molecules on Ru, Rh, Ir and NiAl, derived from measurements (three are those of functionals that match molecular beams, one of them RPBE), the mean absolute error was 0.41 eV (46% of the mean size) in rev-vdW-DF2, 0.50 (55%) in r²SCAN+rVV10, 0.35 (39%) in optB88-vdW and 0.16 (18%) in RPBE. On average rev-vdW-DF2 put the 7 from the gas 0.56 eV (77%) too low, the 5 splittings on the surface 0.29 eV (31%) too low and the 3 recombinations 0.28 eV (22%) too high. In rev-vdW-DF2, 29 differences between them of over 0.2 eV (0.87 on average) were 58% off, and 86% had the right sign. So rev-vdW-DF2 missed our pass mark (0.2 eV and 25%, with differences under 50% off and 85% right in sign). RPBE met it. Trends between faces are barely tested. No measured case had a halogen, a precursor or a large ligand, or was on Mo or a silicide.", "A random 162 steps were searched again on PET-MAD alone, about three times as hard and from another seed. In rev-vdW-DF2 its top was over 0.1 eV lower (about 14% of a typical barrier) in 24, and that much higher in 11. Only 10 of the lower ones were converged saddles that lead to the products, and those were at most 0.5 eV lower.", "As a test of the program alone, VASP made r²SCAN+rVV10 single points on the same structures for 1099 steps of smaller fragments without spin. Its barriers differed from our DFT code's by a mean 0.004 eV (0.6% of their mean size), and by at most 0.03."], "outcome": "The top is a saddle that was converged on DFT's forces, with a negative curvature along its mode. DFT relaxations from its two sides gave the structures before and after it. Those could stop at 0.05 eV/Å, so either may be a shelf and no true minimum.", "top_above_the_reactants_eV": {"rev-vdW-DF2": 1.07, "r²SCAN+rVV10": 1.19, "optB88-vdW": 1.02, "RPBE": 1.14, "range": "0.17 eV, 15% of their mean size (0.17 eV without RPBE)"}, "reaction_energy_eV": {"rev-vdW-DF2": 0.11, "r²SCAN+rVV10": -0.04, "optB88-vdW": 0.2, "RPBE": 0.2, "range": "0.24 eV, 175% of their mean size (0.24 eV without RPBE)", "signs": "differ"}, "rates": {"about": "By transition-state theory, at kT/h over the highest in free energy of the top and the two sides, with no tunnelling, diffusion or count of equivalent paths. Where two fragments meet, a constant is per site, and is to be multiplied by both coverages. The adsorbate's atoms vibrate harmonically on a rigid slab, with imaginary modes and those under 50 cm⁻¹ raised to that, which understates the entropy of what is loosely bound.", "°C": [200, 300, 400], "forward": {"rev-vdW-DF2_zero_point_change_to_the_top_eV": -0.19, "rev-vdW-DF2_prefactor_over_the_top_at_300_°C_per_s": "6.5e+12", "log10_rate_constant_per_s": {"rev-vdW-DF2": [3.4, 5.1, 6.3], "r²SCAN+rVV10": [2.1, 4.0, 5.4], "optB88-vdW": [3.8, 5.5, 6.6], "RPBE": [2.6, 4.4, 5.7], "range": [1.7, 1.5, 1.2], "range_without_RPBE": [1.7, 1.5, 1.2]}}, "backward": {"rev-vdW-DF2_zero_point_change_to_the_top_eV": -0.07, "rev-vdW-DF2_prefactor_over_the_top_at_300_°C_per_s": "1.7e+13", "log10_rate_constant_per_s": {"rev-vdW-DF2": [3.7, 5.4, 6.6], "r²SCAN+rVV10": [0.9, 3.1, 4.6], "optB88-vdW": [5.1, 6.6, 7.6], "RPBE": [3.9, 5.6, 6.8], "range": [4.2, 3.5, 3.0], "range_without_RPBE": [4.2, 3.5, 3.0]}}}, "in_rev-vdW-DF2": {"apart": {"CH3CH*": "C to 1 Ir and 1 Si", "CH2CH*": "C to 1 Ir and 1 Si; C to 1 Si", "H*": "H to 1 Ir"}, "along_the_path": {"before": {"eV_against_the_top_on_the_structures_mesh": -0.98, "parting_C3–H4_Å": 1.1, "bonded": "C to 1 Ir and 1 Si"}, "top": {"eV_against_the_top_on_the_structures_mesh": 0.0, "parting_C3–H4_Å": 1.6, "bonded": "C to 1 Si; H to 1 Ir"}, "after": {"eV_against_the_top_on_the_structures_mesh": -0.73, "parting_C3–H4_Å": 3.73, "bonded": "C to 1 Si; H to 1 Ir"}}, "at_the_top": {"bonds_to_the_slab_Å": {"C1–Si(s)": [1.86], "H4–Ir(s)": [1.72]}, "own_bonds_Å": {"C1–H2": 1.1, "C1–C3": 1.41, "C3–H5": 1.09, "C3–H6": 1.09}, "bader_charge_e": -0.66, "bader_charges_e": {"C1": -0.74, "H2": 0.04, "C3": -0.07, "H4": 0.02, "H5": 0.05, "H6": 0.04}, "work_function_eV": {"clean": 4.95, "with_it": 4.73}, "d_band_centre_of_the_bonded_atoms_when_clean_eV": -2.08, "largest_move_of_a_slab_atom_Å": 0.21, "wavenumbers_cm-1": "790i 114 255 283 332 532 547 737 829 933 988 1157 1229 1343 1443 2990 3031 3086", "structure_Å": "C1 0.00 0.00 1.58; H2 -0.89 -0.33 2.12; C3 1.23 -0.52 2.01; H4 1.72 -1.59 0.94; H5 2.15 0.04 1.82; H6 1.25 -1.18 2.88; Si(s) -0.25 1.21 0.18; Ir(s) 2.15 -2.16 -0.62"}}, "run_times": ["a search for a fragment's poses with the learned potential PET-MAD (102 atoms): 132 s on 16 vCPUs (AMD EPYC).", "a search for a step's saddles with the learned potential PET-MAD (102 atoms): 1,047 s on 16 vCPUs (Intel Xeon).", "rev-vdW-DF2 search for a saddle and its ends in our DFT code, with the learned potential PET-MAD choosing the steps (102 atoms): 1,138 s on 16 vCPUs (AMD EPYC).", "rev-vdW-DF2 relaxation of a slab in our DFT code (96 atoms): 55 s on 16 vCPUs (AMD EPYC).", "rev-vdW-DF2 single point on a slab in our DFT code, with a search for lower electronic states, 3 runs (96 to 102 atoms): 29 to 290 s each on 16 vCPUs (AMD EPYC).", "r²SCAN+rVV10 single point on a slab in our DFT code, with a search for lower electronic states, 2 runs (96 to 102 atoms): 116 to 636 s each on 16 vCPUs (AMD EPYC, Intel Xeon).", "optB88-vdW single point on a slab in our DFT code, with a search for lower electronic states, 2 runs (96 to 102 atoms): 31 to 41 s each on 16 vCPUs (AMD EPYC).", "RPBE single point on a slab in our DFT code, with a search for lower electronic states, 2 runs (96 to 102 atoms): 21 to 34 s each on 16 vCPUs (AMD EPYC).", "searches for saddles and their ends with a learned potential, and not DFT (102 atoms): 7 s on one shared H100.", "rev-vdW-DF2 force constants of an adsorbate by finite differences in our DFT code (102 atoms): 1,141 s on 16 vCPUs (AMD EPYC)."]}